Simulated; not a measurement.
{"formula": "Pd4Cu5Al", "space_group": "P-1", "property": "plasma frequency and Fermi velocity", "method": {"name": "r²SCAN", "program": "The DFT code and BoltzTraP2 26.3.1", "known_error": "In our tests on 28 metals, its plasma frequencies missed the measured ones by 13% in the median and were mostly too high, most of all in the magnets Fe and FeSn, at 1.7 and 2.6 times the measured."}, "notes": ["BoltzTraP2 interpolated the bands from 13226 irreducible k-points. The sums over the Fermi surface are at 300 K, without spin–orbit coupling. The plasma frequency is Drude's, unscreened. All electrons are taken to have one mean free path λ, which isn't calculated. Correlations that make electrons heavier are left out."], "values": {"plasma_frequency_eV": 5.92, "rms_fermi_velocity_1e5_m_per_s": 8.2, "resistivity_times_mean_free_path_1e-16_ohm_m2": 11.9, "lowest_plasma_frequency_eV": 5.18, "highest_plasma_frequency_eV": 6.91, "resistivity_times_mean_free_path_along_best_axis_1e-16_ohm_m2": 8.95, "resistivity_times_mean_free_path_along_worst_axis_1e-16_ohm_m2": 14.8}, "structure": {"cell": {"a": 4.367, "b": 5.238, "c": 6.165, "alpha": 75.86, "beta": 73.73, "gamma": 80.55}, "sites": [["Pd", "2i", 0.1849, 0.7934, 0.6126], ["Pd", "2i", 0.3828, 0.5997, 0.1999], ["Cu", "1a", 0, 0, 0], ["Cu", "2i", 0.2131, 0.2871, 0.603], ["Cu", "2i", 0.4108, 0.0893, 0.1962], ["Al", "1c", 0, 0.5, 0]], "relaxed_in": "r²SCAN", "starting_structure": "a calculated one from the Alexandria database"}, "ground_state": {"method": "r²SCAN", "program": "dft", "energy_above_hull_meV_per_atom": 30, "magnetic_order": "none"}, "notes_on_the_results": {"notes": ["The plasma frequency is 6.91 eV at 19° from [110], 5.54 at 13° from [1−11] and 5.18 at 13° from [1−1−1], with a root mean square of 5.92. On their own k-mesh, these sums have 0.26 states per eV and atom at the Fermi level.", "The resistivity times λ is 8.95 × 10⁻¹⁶ Ω m² at 19° from [110], 13.6 at 3° from [1−11] and 14.8 at 6° from [1−1−1], with a harmonic mean of 11.9."]}, "run_times": {"this_property": ["r²SCAN single point with band energies, 33 runs (10 atoms, 378 k-points): from 20 s (bands at 798 k-points) to 37 s (bands at 826 k-points) on 16 vCPUs (AMD EPYC), summing to 14 min.", "BoltzTraP2, band interpolation and Boltzmann transport, 3 runs (10 atoms): from 10 s (5 bands, 309 irreducible k-points) to 29 s (5 bands, 2,185 irreducible k-points) on 4 vCPUs (AMD EPYC), summing to 51 s.", "BoltzTraP2, band interpolation and Boltzmann transport, 2 runs (10 atoms, 6 bands): 80 s (6,385 irreducible k-points) and 8.8 min (13,226 irreducible k-points) on 32 vCPUs.", "Together these used 9.2 vCPU-hours."]}}